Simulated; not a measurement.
{"what": "the C 1s, Hf 4f, Ti 2p and O 1s XPS lines at a defect", "defect": "interstitial C", "place": "1.4 Å from the electrode's outer plane at interface 1", "stack": "orthorhombic Hf₀.₅Zr₀.₅O₂ between TiN(111) electrodes with 5.6 more O per nm²", "series": ["XPS lines: Interstitials at interface 1, in a stack of orthorhombic Hf₀.₅Zr₀.₅O₂ between TiN(111) electrodes with 5.6 more O per nm², by the element"], "model": "The clean cell has 374 atoms and an area of 160 Å², with sides of 15.2 and 10.5 Å. It repeats the electrode and the oxide with no vacuum, so it's a shorted capacitor with two interfaces, whose outer planes of metal are 18.1 Å apart. The electrode is 7 atomic planes of rock-salt TiN(111), ending in Ti. It's strained by +1.6% and +1.3% in the plane, to fit the oxide, which has r²SCAN's lattice. The oxide has 9 O atoms beyond its formula for each interface. Its interior is polarised across the layers, from interface 2 towards interface 1, and its planes of Hf and Zr alternate. From interface 1 to 2, its planes of 12 cations have 20, 24, 25, 24, 24, 24 and 21 O atoms before, between and after them. The oxide's first layer at interface 1 is polarised the other way, which makes a head-to-head wall about 5 Å in, with an extra O atom. The learned potential PET-MAD annealed its faces from 2200 K, with springs that kept the electrode whole and the layers from mixing. r²SCAN took the lowest of 3 such stacks, tried 14 local disturbances on it (none of the last round lowered it by over 0.06 eV), and relaxed its atoms and period. It is one model, and a real interface has many structures. The Zr atoms at the head-to-head wall can trap electrons, which then count in the charge state of a defect beside them.", "method": "XPS binding energies by ΔSCF in VASP 6.6.1, with plane waves to 420 eV and PAW potentials, in the meta-GGA r²SCAN, the meta-GGA LAK and the GGA PBEsol, each self-consistent. A binding energy is the total energy with one core electron taken from one atom, less the ground state's, with the atoms held. The valence electrons relax about the hole. The hole is spherical and has no spin, and the other core electrons are frozen, so there are no multiplets, spin–orbit splittings, satellites or widths. The structures were relaxed beforehand in our DFT code's r²SCAN. The runs have the one k-point (¼, ¼, 0), 0.2 eV of Gaussian smearing and no spin. The electron goes to the Fermi level, so the cell stays neutral. The hole's periodic images are removed by this study's own model of a Gaussian charge between grounded plates, with the oxide's calculated optical permittivity. The metal's electrons screen the hole, partly on its own atom, whose gain is counted in the bands within about 1 eV of the Fermi level. Holes are made only in the metal and within about 5.5 Å of it, since in so small a cell a further one and its images can pull the oxide's conduction band down to the Fermi level. The defect has the lowest form that a search found near its site, from starts that were built by rule or proposed by learned potentials. It's named as it was built, and its bonds show what it became. Only a few of the added and near atoms have a hole. Most near ones were picked for a bond to an added atom or for the largest change of their potential in our DFT code, so they aren't typical. The Fermi level sets its charge. Its own images are removed by that model too, with the static permittivity and a charge that is fitted to the far atoms' levels. The PAW files are C, Hf_sv_GW, N, O, Ti_sv and Zr_sv. Where mixing didn't settle, a run went on by direct minimisation, and any error from FEXCP is that first try's.", "known_errors": "Against measurements, this study's HSE06 values (r²SCAN's at metals) were off on average by 0.32 eV (28.4%) in 55 shifts of atoms at interfaces or defects (with the right sign in 50 of the 51 of 0.3 eV or more), 0.33 eV (12.1%) in 16 shifts between layers (with the right sign in 16 of the 16 of 0.3 eV or more) and 0.42 eV (42% of a typical shift of 1 eV) in 38 lines counted from another element's or from a metal's Fermi level. Our marks are 25% with nine right signs in ten for each of the first two groups, and 0.5 eV for the third. By those, the first misses. Without GeO₂'s values, whose miss led us to change Ge's PAW file, the first group was 0.29 eV (26.6%) off, and the first misses. 49 more measured values have no calculated one. A measured peak's assignment to a bonding is itself often inferred, and some were measured on another shell, as Ga's and Ge's 3d. Of the shifts in the first two groups, O's 12 were 0.50 eV (32.1%) off. As a test of the frozen core, HSE06's shifts between gas molecules were set against all-electron ΔSCF in PySCF: C 1s was, on average over 6 shifts, 0.09 eV (2%) off, mostly too large; Hf 4f was, on average over 3 shifts, 0.29 eV (21%) too large; Ti 2p was, in one shift, 0.29 eV (7%) too large; O 1s was, on average over 15 shifts, 0.02 eV (1%) off. The oxide's binding energies include this model's interface dipole, and are probably too high: against 18 measurements, such stacks' barriers for electrons in our DFT code's HSE06 were 0.8 eV off on average (25%) with oxidised interfaces and 1.3 eV (42%) with stoichiometric ones, mostly too low. In r²SCAN, in two stacks on Ru, a 4 × 4 mesh of k-points lowered the metal's line by 0.12 to 0.13 eV, which can be most of a metal atom's shift, and six of the oxide's by up to 0.06 eV (6% of a shift of 1 eV). In four stacks, twice the area moved eight of the oxide's lines by −0.07 to +0.12 eV. It raised most those whose hole draws part of an electron into the oxide, as happens where the barrier is low. ", "notes": ["With the defect, the added C375 has taken the site of O147, which has moved by 3.6 Å; 10 bonds beyond the defect's own atoms have formed or broken, so the changes include a rearrangement of the stack.", "The oxide's first layer at interface 1 is polarised the other way, which makes a head-to-head wall about 5 Å in, with an extra O atom. The Zr atoms at the head-to-head wall can trap electrons, which then count in the charge state of a defect beside them.", "No value is given where the hole and its periodic images pull an empty level of the oxide down to the Fermi level, and so draw electrons from the metal, which sudden photoemission need not do. That is so in r²SCAN, LAK and PBEsol for Hf299 in the clean stack, Hf303 in the clean stack, Hf308 in the clean stack, O186 in the clean stack, O174 in the clean stack, O184 in the clean stack and O184 with the defect.", "A hole within 3.5 Å of the metal can take much of an electron from it. Its value is then that of this well-screened state, which lies up to about 1 eV under the poorly screened one, may hold only part of the line's intensity, and doesn't count in a mean line. That is so in r²SCAN, LAK and PBEsol for Hf160 in the clean stack and Hf160 with the defect."], "conventions": "A shift is positive where the binding energy is higher, and counts from a layer's mean line in the clean stack: Hf 4f and O 1s from that of the orthorhombic Hf₀.₅Zr₀.₅O₂ and Ti 2p from that of the electrode. A mean line is that of the layer's regular inner atoms, with their mean initial state and the mean screening of up to three of them. In the oxide they are those 3 to 5.5 Å from the metal, which screens them more than it would a thick film, and so unevenly that this zero is uncertain by a few tenths of an eV. A shift's initial-state part is that of the core's Kohn–Sham level in the ground state, and its final-state part is the rest, which comes from how the hole is screened. Each binding energy is calculated as a difference from the same line in a gas, and put on an absolute scale by the measured C 1s at 290.91 eV in CH₄ (as given in Huang, J. Chem. Theory Comput., 20, 7990, 2024), Ti 2p₃/₂ at 465.4 eV in TiCl₄ (as given in Kahk, Faraday Discuss., 236, 364, 2022) and O 1s at 539.9 eV in H₂O (as given in Huang, J. Chem. Theory Comput., 20, 7990, 2024). A shift uses no measured value. Bader charges are our DFT code's, in r²SCAN, without the hole. Atoms keep their numbers in the clean stack. A depth counts from the plane that divides two layers, which an interface's own atoms can lie on either side of. Added atoms follow the last. A change is an atom's binding energy with the defect, less its own in the clean stack. Places in Å count from the defect's centre, with z across the layers.", "mean_lines_of_the_clean_stack": [{"line": "Ti 2p", "layer": "electrode", "inner_atoms": 40, "of_which_a_hole_counts_in_the_mean": 1, "shift_eV": "the zero", "Ti 2p₃/₂ binding energy from the Fermi level, eV": {"r²SCAN": 455.15, "LAK": 455.02, "PBEsol": 455.59}, "standard_deviation_of_their_initial_state_shifts_in_PBEsol_eV": 0.03}, {"line": "Hf 4f", "layer": "orthorhombic Hf₀.₅Zr₀.₅O₂", "inner_atoms": 12, "of_which_a_hole_counts_in_the_mean": 0, "shift_eV": "the zero", "standard_deviation_of_their_initial_state_shifts_in_PBEsol_eV": 0.11}, {"line": "O 1s", "layer": "orthorhombic Hf₀.₅Zr₀.₅O₂", "inner_atoms": 49, "of_which_a_hole_counts_in_the_mean": 1, "shift_eV": "the zero", "O 1s binding energy from the Fermi level, eV": {"r²SCAN": 531.78, "LAK": 531.75, "PBEsol": 531.77}, "standard_deviation_of_their_initial_state_shifts_in_PBEsol_eV": 0.37, "part of the line that is screening by the other layers, in the continuum model, eV": -0.31}], "the_same_atoms_in_the_clean_stack": [{"atom": "Hf160", "place": "2.8 Å into the orthorhombic Hf₀.₅Zr₀.₅O₂ from the electrode's outer plane at interface 1", "bonds_angstrom": {"O174": 1.996, "O176": 2.072, "O147": 2.093, "O184": 2.165, "O183": 2.213, "O148": 2.231, "O364": 2.365}, "bader_charge": 2.67, "Hf 4f binding energy from the Fermi level, less that of gaseous HfF₄ from the vacuum, eV": {"r²SCAN": -8.14, "LAK": -7.98, "PBEsol": -8.16}, "its_gain_of_electrons_with_the_hole_in_r²SCAN": 0.7}, {"atom": "Ti125", "place": "in the electrode's outer plane at interface 1", "bonds_angstrom": {"N105": 2.049, "N104": 2.064, "N108": 2.086, "O359": 2.13, "O147": 2.154, "O363": 2.18}, "bader_charge": 1.77, "Ti 2p shift, eV": {"r²SCAN": -0.26, "LAK": -0.29, "PBEsol": -0.22}, "parts_of_PBEsol's_shift_eV": {"initial_state": -0.04, "final_state": -0.18}, "Ti 2p₃/₂ binding energy from the Fermi level, eV": {"r²SCAN": 454.89, "LAK": 454.73, "PBEsol": 455.38}}, {"atom": "O184", "place": "4.2 Å into the orthorhombic Hf₀.₅Zr₀.₅O₂ from the electrode's outer plane at interface 1", "bonds_angstrom": {"Zr196": 2.148, "Hf158": 2.156, "Hf160": 2.165, "Zr195": 2.241}, "bader_charge": -1.38}], "with_the_defect": [{"place": "1.4 Å outside the electrode's outer plane at interface 1", "new_bonds_angstrom": {"Ti125–C375": 2.08, "Ti126–C375": 2.21, "Ti129–C375": 2.21, "O147–Hf159": 2.12, "O147–Zr194": 2.36, "O147–Zr195": 2.25, "Hf158–C375": 2.24, "Hf160–C375": 2.12, "O181–Zr191": 2.37, "O181–Hf230": 2.31}, "broken_bonds_angstrom": {"Ti125–O147": 4.49, "Ti126–O147": 5.81, "Ti129–O147": 4.35, "O147–Hf160": 3.97, "Hf159–O181": 4.4}, "atoms_with_a_hole": [{"atom": "C375", "which": "added", "place": "1.4 Å outside the electrode's outer plane at interface 1", "bonds_angstrom": {"Ti125": 2.076, "Hf160": 2.12, "Ti126": 2.21, "Ti129": 2.211, "Hf158": 2.241}, "bader_charge": -2.01, "C 1s binding energy from the Fermi level, eV": {"r²SCAN": 282.12, "LAK": 282.09, "PBEsol": 282.45}}, {"atom": "Hf160", "which": "bonded to the added C", "place": "2.8 Å into the orthorhombic Hf₀.₅Zr₀.₅O₂ from the electrode's outer plane at interface 1", "bonds_angstrom": {"O174": 2.068, "C375": 2.12, "O184": 2.122, "O176": 2.126, "O183": 2.24, "O148": 2.263, "O364": 2.446}, "bader_charge": 2.52, "Hf 4f binding energy from the Fermi level, less that of gaseous HfF₄ from the vacuum, eV": {"r²SCAN": -8.95, "LAK": -8.8, "PBEsol": -8.92}, "its_gain_of_electrons_with_the_hole_in_r²SCAN": 0.43, "change_eV": {"r²SCAN": -0.82, "LAK": -0.82, "PBEsol": -0.76}, "parts_of_PBEsol's_change_eV": {"initial_state": -0.82, "final_state": 0.06}}, {"atom": "Ti125", "which": "bonded to the added C", "place": "in the electrode's outer plane at interface 1", "bonds_angstrom": {"N105": 2.057, "C375": 2.076, "N108": 2.081, "N104": 2.136, "O359": 2.138, "O363": 2.232}, "bader_charge": 1.77, "Ti 2p shift, eV": {"r²SCAN": -0.34, "LAK": -0.34, "PBEsol": -0.34}, "parts_of_PBEsol's_shift_eV": {"initial_state": -0.32, "final_state": -0.02}, "Ti 2p₃/₂ binding energy from the Fermi level, eV": {"r²SCAN": 454.81, "LAK": 454.68, "PBEsol": 455.26}, "change_eV": {"r²SCAN": -0.08, "LAK": -0.06, "PBEsol": -0.12}, "parts_of_PBEsol's_change_eV": {"initial_state": -0.28, "final_state": 0.16}}, {"atom": "O184", "which": "2.9 Å from the defect's centre", "place": "4.3 Å into the orthorhombic Hf₀.₅Zr₀.₅O₂ from the electrode's outer plane at interface 1", "bonds_angstrom": {"Zr196": 2.116, "Hf160": 2.122, "Zr195": 2.166, "Hf158": 2.271}, "bader_charge": -1.35}], "near_atoms_angstrom": {"C375": [0.0, 0.0, 0.0], "Ti125": [-1.35, -0.7, -1.41], "Hf160": [1.33, 0.89, 1.38], "Ti126": [0.11, 1.77, -1.32], "Ti129": [1.59, -0.77, -1.32], "Hf158": [-1.08, -1.3, 1.48], "O359": [-1.42, -2.47, -0.2], "O184": [0.03, 0.12, 2.87], "O363": [-2.99, 0.2, -0.21], "N108": [0.14, -1.67, -2.5], "N105": [-1.37, 1.02, -2.54], "O364": [3.1, -0.06, -0.01], "N109": [1.66, 0.96, -2.46], "O361": [-1.4, 2.86, -0.22], "O148": [1.89, 2.63, 0.05], "O357": [1.85, -2.71, 0.01], "O176": [2.19, -0.74, 2.44]}, "PBEsol's initial-state changes of the near atoms' lines, with no hole, eV": {"Ti125 2p": -0.28, "Hf160 4f": -0.82, "Ti126 2p": -0.03, "Ti129 2p": -0.04, "Hf158 4f": -0.34, "O359 1s": -0.08, "O184 1s": -0.33, "O363 1s": -0.21, "N108 1s": -0.05, "N105 1s": -0.06, "O364 1s": -0.1, "N109 1s": -0.04, "O361 1s": -0.12, "O148 1s": -0.16, "O357 1s": -0.15, "O176 1s": -0.13}}], "agreement_of_the_functionals_on_the_changes": {"margin": 0.1, "all methods": {"on_each_atom's_sign": {"agree": 1, "disagree": 0, "too_close_to_tell": 1}, "on_each_pair's_order": {"agree": 1, "disagree": 0}}, "LAK against r²SCAN": {"on_each_atom's_sign": {"agree": 1, "disagree": 0, "too_close_to_tell": 1}, "on_each_pair's_order": {"agree": 1, "disagree": 0}, "mean_difference": 0.01, "mean_absolute_difference_as_percent_of_the_mean_size": 2.2, "mean_absolute_difference_in_changes_between_atoms_as_percent_of_their_mean_size": 2.7}, "PBEsol against r²SCAN": {"on_each_atom's_sign": {"agree": 1, "disagree": 0, "too_close_to_tell": 1}, "on_each_pair's_order": {"agree": 1, "disagree": 0}, "mean_difference": 0.01, "mean_absolute_difference_as_percent_of_the_mean_size": 11.1, "mean_absolute_difference_in_changes_between_atoms_as_percent_of_their_mean_size": 13.5}}, "median minutes for one hole on 32 CPUs, with each functional starting from the last one's orbitals": {"PBEsol": 26.3, "r²SCAN": 22.4, "LAK": 19.8}, "run_times": ["single points of the ground state in VASP, in PBEsol, then r²SCAN, then LAK, 2 runs (374 to 375 atoms): 3,217 to 4,543 s each on 32 vCPUs (AMD EPYC).", "single points with a core hole in VASP, in PBEsol, then r²SCAN, then LAK, 14 runs (374 to 375 atoms): 2,903 to 10,112 s each on 32 vCPUs (AMD EPYC, Intel Xeon)."]}